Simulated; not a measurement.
{"formula": "Rb2AmCl5", "space_group": "Pnma", "property": "magnetic ground state among collinear orders", "method": {"name": "r²SCAN+rVV10", "program": "dft", "known_error": "On compounds of Ce, Yb and the actinides in our tests, it told rightly whether a magnet has a net moment or is an antiferromagnet in 29 of 41, and gave moments to 30 of 43 that have no magnetic order."}, "notes": ["The moments are spins alone, and a site's is that within a sphere whose radius is about 0.4 of its atom's shortest bond.", "The values with spin–orbit coupling rest on a further run, with no atom moved and the spins started along c. All the others leave it out.", "Nearly all the compounds of Am from which the hull is built are copies of like elements' compounds, so a missing competing phase is likelier than usual.", "A partly filled 5f shell has several states in r²SCAN, and a calculation can end in one that is up to 0.1 eV per atom above the lowest, with another gap and another ranking of the magnetic orders. In our tests against measurement, r²SCAN bound trivalent americium too weakly, by about 0.8 eV for each Am atom, and tetravalent by 0.4. So it can make americium divalent where it really isn't.", "The moments on americium are the spins alone, without the orbital moment. In trivalent americium, the usual kind, the orbital moment cancels the spin, so americium may really have no moment.", "r²SCAN puts the filled 5f levels of americium too high and the empty ones too low, so the real gap may be much wider than r²SCAN's, as it was by 1.5 to 2 eV in our tests of three dioxides.", "With spin–orbit coupling a gap in r²SCAN+rVV10 is usually too narrow, so it needn't be nearer the real one than the gap without."], "caution": "Some of these results are doubtful; see the notes after them.", "structure": {"cell": {"a": 12.929, "b": 8.905, "c": 8.026}, "sites": [["Rb", "8d", 0.1692, 0.008, 0.0628], ["Am", "4c", 0.0033, 0.25, 0.5668], ["Cl", "4c", 0.0082, 0.25, 0.9131], ["Cl", "4c", 0.1815, 0.25, 0.3859], ["Cl", "4c", 0.2991, 0.25, 0.8471], ["Cl", "8d", 0.074, 0.5406, 0.666]], "relaxed_in": "r²SCAN+rVV10", "starting_structure": "a guess, made by putting other elements into another crystal's structure, with its cell estimated from like compounds, by learned potentials and a fit to DFT's volumes"}, "values": {"magnetic_order": "ferromagnetic", "kind_of_order_is_decided_in_this_method": false, "net_moment_μB_per_formula_unit": 6.0, "magnetisation_T": 0.3, "site_moments_μB": {"Am": 5.76}, "with_spin_orbit": {"sizes_of_spin_moments_μB": {"Am": 5.57}, "net_spin_moment_μB_per_formula_unit": 5.83}, "without_it_on_the_same_k_points": {"sizes_of_spin_moments_μB": {"Am": 5.76}, "net_spin_moment_μB_per_formula_unit": 6.0}, "list_of_orders": [{"order": "parallel spins", "energy_meV_per_magnetic_atom": 0}, {"order": "spins opposed in none of the Am–Am pairs at 4.58 Å and half at 7.10 Å", "energy_meV_per_magnetic_atom": 0.2}, {"order": "spins opposed in none of the Am–Am pairs at 4.58 Å and all at 7.10 Å", "energy_meV_per_magnetic_atom": 0.3}, {"order": "spins opposed in half of the Am–Am pairs at 4.58 Å and none at 7.10 Å", "energy_meV_per_magnetic_atom": 0.6}, {"order": "spins opposed in all of the Am–Am pairs at 4.58 Å and none at 7.10 Å", "energy_meV_per_magnetic_atom": 1.0}]}, "ground_state": {"method": "r²SCAN+rVV10", "program": "dft", "energy_above_hull_meV_per_atom": 0}, "notes_on_the_results": {"notes": ["By their coarse meshes of k-points, the list's energies can be several meV off.", "The magnetic order is undecided, since the lowest states are too close to rank with confidence. One of them has opposed spins and no net moment, and the values are for another.", "This is the lowest state found from nine collinear starts. The list's distances and energies, per Am, are from rougher runs with fewer k-points, on the structure relaxed from parallel spins. In the rougher runs, an opposed order at +1.2 meV per Am has a gap in r²SCAN+rVV10 that is 0.10 eV wider than parallel spins'. The list leaves out further states, from +0.7 up.", "The ground state's band edges weren't searched for again with spin–orbit coupling, so its gap with that may be too wide."]}}